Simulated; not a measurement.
{"material": "amorphous Si₅₁B₃₄Ge₁₅ oxide", "nominal_atomic_percent": {"B": 12.01, "Ge": 5.3, "O": 64.66, "Si": 18.02}, "how_its_cells_were_made": "The learned potential PET-MAD-S 1.6 cooled 6 melts of about 100 atoms (starting temperature 4100 to 4500 K) at 110 to 120 K/ps, with its pressure corrected to DFT's, to 45% of their starting temperature, and then to 300 K in a few ps. VASP, in r²SCAN+rVV10 without spin, then relaxed each glass's atoms and volume at 0 K. Springs kept the hot anions from pairing. So fast a quench leaves more disorder than a real glass has, and the composition may really crystallise or unmix.", "cell": "Number 3 of 6. One cell's values scatter about the glass's.", "atoms_in_the_cell": {"B": 12, "Ge": 6, "O": 66, "Si": 18}, "structure": {"method": "A learned potential's quench, last relaxed in r²SCAN+rVV10 by our DFT code.", "cubic_cell_side_angstrom": 11.533, "positions_angstrom": {"B": [[4.27, 11.28, 1.35], [9.37, 3.53, 10.57], [2.5, 6.7, 2.91], [4.92, 9.42, 8.37], [6.57, 6.05, 4.42], [4.25, 7.02, 4.66], [6.36, 8.42, 10.25], [1.82, 2.06, 6.65], [8.03, 6.89, 9.08], [8.33, 10.89, 2.12], [0.37, 9.13, 1.19], [0.71, 1.61, 11.53]], "Ge": [[8.62, 5.34, 0.95], [10.39, 5.22, 8.83], [1.89, 5.78, 9.48], [7.16, 1.58, 3.21], [2.7, 7.85, 7.12], [2.65, 2.89, 4.82]], "O": [[1.31, 2.46, 10.66], [9.15, 11.04, 10.7], [7.92, 2.48, 1.96], [3.65, 0.64, 2.15], [1.32, 1.16, 1.14], [5.56, 2.32, 3.37], [2.94, 1.55, 5.98], [1.42, 6.86, 3.71], [1.45, 3.28, 6.05], [2.08, 7.19, 10.49], [11.4, 11.08, 6.2], [10.54, 4.72, 7.15], [10.22, 0.49, 8.39], [8.39, 7.74, 8.07], [8.5, 7.1, 0.79], [6.97, 7.29, 9.91], [3.87, 2.1, 10.09], [6.27, 7.95, 2.24], [7.07, 4.57, 0.65], [2.3, 6.46, 1.56], [9.17, 5.17, 2.56], [3.8, 6.8, 3.37], [1.7, 8.94, 0.85], [10.88, 6.97, 8.51], [4.56, 11.5, 0.04], [1.39, 8.98, 6.91], [4.66, 10.07, 1.9], [3.86, 4.08, 4.46], [8.41, 9.53, 1.88], [4.11, 7.93, 0.44], [5.56, 9.24, 9.59], [9.64, 4.28, 4.86], [3.14, 3.03, 0.9], [7.87, 1.73, 4.78], [5.93, 2.16, 0.21], [5.93, 3.25, 5.8], [11.24, 10.14, 0.58], [2.04, 2.4, 3.28], [8.69, 5.77, 9.39], [5.57, 6.82, 4.96], [9.78, 4.51, 11.51], [8.3, 3.26, 6.88], [7.24, 11.41, 2.76], [11.3, 8.3, 2.09], [3.87, 8.62, 8.13], [3.38, 7.53, 5.57], [6.01, 0.69, 9.53], [10.98, 1.15, 11.31], [10.48, 2.08, 6.24], [5.37, 10.46, 7.62], [0.29, 9.09, 4.48], [6.27, 4.88, 3.75], [9.91, 3.53, 9.36], [10.15, 9.46, 8.96], [9.36, 0.13, 1.68], [2.99, 4.56, 10.15], [1.08, 1.4, 7.57], [2.36, 6.31, 7.87], [10.4, 6.82, 4.15], [6.7, 1.1, 7.04], [10.31, 8.68, 6.51], [7.89, 6.37, 4.58], [6.52, 8.86, 0.11], [8.37, 2.64, 10.91], [7.89, 10.76, 8.43], [0.4, 5.0, 9.7]], "Si": [[9.36, 10.85, 9.1], [5.09, 1.25, 10.7], [10.22, 11.37, 0.33], [9.28, 5.65, 4.08], [2.5, 7.6, 0.43], [5.41, 3.64, 4.32], [5.19, 8.71, 1.27], [11.13, 0.88, 7.11], [9.97, 8.16, 8.0], [7.61, 8.27, 1.34], [0.06, 7.75, 3.6], [7.29, 2.95, 0.53], [0.11, 9.48, 6.04], [7.21, 2.33, 6.16], [6.5, 11.52, 8.16], [2.59, 1.85, 1.88], [2.81, 3.1, 10.81], [9.8, 3.57, 6.32]]}}, "density": {"method": "The volume that VASP's r²SCAN+rVV10 gave after the learned potential's quench.", "known_error": "It was 4% from the measured density (root mean square) in 45 oxide glasses and dense films.", "g_per_cm3": 2.3}, "thermal_conductivity": {"method": "Calculated by the harmonic theory of Allen and Feldman, in r²SCAN+rVV10 without spin, by our plane-wave PAW DFT code. That relaxed the cell's atoms again at its volume, to 0.003 eV/Å, and found its force constants by perturbation theory, at 500 eV and Γ. They were interpolated to 4×4×4 wavevectors, with the long-ranged forces of the Born charges. A mode's diffusivity sums its couplings to the others by the heat flux, and we gave that sum's delta function a Gaussian's standard deviation of 1.6 meV, which is four spacings of the lower half of the modes. The modes have Bose–Einstein statistics, and the structure is frozen at every temperature. Anharmonicity, the long free paths of sound waves, any electrons' heat and a film's interfaces are left out.", "known_error": "It usually reads low, and it failed its check on films. For about 55 bulk oxide glasses at room temperature, it gave a median 0.8 of the measured value, and 0.65 to 1.1 for eight in ten. About a quarter of those were measured as diffusivities, which we multiplied by our own heat capacities. For 19 oxide and nitride films the median was 0.8 too, but that range was 0.5 to 1.6, and it predicted the changes between one laboratory's films no better than assuming none. In–Zn and In–Ga–Zn oxides read 0.45 to 0.75, and no oxide of Hf or Zr could be checked. Other temperatures are nearly unchecked, and the cold values can be much lower still, as Si₃N₄'s was at 100 K.", "at_300_k_w_per_m_k": 0.653, "along_x_y_and_z_at_300_k_w_per_m_k": [0.735, 0.653, 0.572], "by_temperature_w_per_m_k": {"100 K": 0.369, "150 K": 0.483, "200 K": 0.559, "250 K": 0.613, "300 K": 0.653, "400 K": 0.711, "500 K": 0.748, "600 K": 0.773}}, "dielectric_response": {"method": "Perturbation theory in r²SCAN+rVV10 by our DFT code, on a shifted 2×2×2 mesh, with the ions' part from the harmonic modes at Γ. One soft mode can dominate that part in a cell.", "known_error": "These weren't themselves checked against measurements. In 356 oxide cells both constants were a median 2% above those of a method in VASP, whose static constant erred by about 25% against measured oxides. That one was 1.6 to 1.8 times too high for five of nine films with much La or Zr, and only 0.4 to 0.6 of the four highest measured constants, those of Nb₂O₅, SrTa₂O₆, LaLuO₃ and a bismuth borate.", "electronic_dielectric_constant": 2.17, "static_dielectric_constant": 3.79, "mean_born_charges_e": {"B": 2.19, "Ge": 3.25, "O": -1.57, "Si": 3.22}}, "run_times": ["r²SCAN+rVV10 relaxation, perturbation theory with a field and Allen–Feldman sums in our DFT code (102 atoms): 577 s on 16 vCPUs (AMD EPYC)."]}